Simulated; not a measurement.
{"property": "capture of carriers at a defect's level", "host": "wurtzite AlN", "formula": "AlN", "space_group": "P6_3mc", "defect": "Li on a site of Al next to Y on a site of Al", "symbol": "Li_Al–Y_Al", "level": "(+2/+1)", "series": ["Capture at the levels of Li_Al–Y_Al in wurtzite AlN", "Capture at the (+2/+1) level of Li_Al in wurtzite AlN, alone and with a neighbouring defect", "Capture at the (+2/+1) level of Y_Al in wurtzite AlN, alone and with a neighbouring defect"], "method": "Every value is calculated by DFT, and not measured, in our plane-wave PAW DFT code. Each is under its method's name: the screened hybrid HSE06; DD-r²SCAN, which is r²SCAN with a share of 1/ε∞ = 0.236 of unscreened exact exchange; the middle-range hybrid HISS; or plain r²SCAN, whose gap is too narrow. The cell has 160 sites, on r²SCAN's lattice, with one mean-value k-point and smooth cutoffs centred on 480 eV (HSE06 and HISS) and 510 eV (DD-r²SCAN and r²SCAN). Each charge's start came from a search of many sites, shapes and spins in r²SCAN and HSE06, on an earlier build. HSE06 relaxed those starts. To find two states that a downhill path joins, one charge's structure is then given the other charge and relaxed. Each method relaxed both states at those spins, and followed each along the line through the minima, with closed shells kept unpolarised. Lower electronic states were searched for at both minima's structures, and not at the other points. The points take a looser SCF tolerance than the default, which moved a test's energy by under 0.2 meV. Where the carrier leaves its orbital on the defect, the difference of the two curves is extended as a straight line. Levels have Kumagai and Oba's correction (Phys. Rev. B 89, 195205), and count from that method's own band edges. The ions beyond the cell are added, as a second vibration that a point charge displaces, to the relaxation energies, Huang–Rhys factors, light, barriers and cross-sections. Cross-sections follow Alkauskas, Yan and Van de Walle (Phys. Rev. B 90, 075202), on each method's anharmonic curves. All take HSE06's electron–phonon coupling with the bands within 26 meV of the edge, uncorrected for the cell's charge, and a point charge's Sommerfeld factor at HSE06's harmonic mean mass. That analysis is by our own code. There is no spin–orbit coupling, dispersion term, vibrational entropy or narrowing of the gap by vibrations.", "lab_check": {"result": "This kind missed most of the marks that were set before it was compared with measurements. Only its levels passed. The figures are HSE06's, mostly for Si, Ge and GaN, and no gate oxide or silicon nitride was checked.", "levels": "Passed in HSE06 and DD-r²SCAN, and missed in the other two. 55 of 57 were found, and missed by 0.13 eV on average (10% of the gap), and by up to 0.67. DD-r²SCAN's missed by 0.13, HISS's by 0.18 and r²SCAN's by 0.28. Differences within a host missed by 0.14 eV, which is 90% of their mean size, though those over 0.2 eV had the right sign in 93% of pairs. The only three in oxides (Ga₂O₃ and ZnO) were all about 0.4 eV too shallow (34 to 71% of their depth). HSE06's gaps of GaN and AlN are 8% too narrow, and the other hybrids' 5 to 16% too wide. Oxides' gaps may be further off.", "relaxation_energies": "Missed. 20 were too large by 0.17 eV on average (53% of the measured mean), as an offset and not a factor, and the other hybrids' were larger still. In GaN about 0.07 eV of that comes from how the measured ones are defined. Changes within a host were good to 28%, and those over 0.1 eV had the right sign in 96% of pairs. Ten phonon energies were 37% too low, largely as they leave out the ions beyond the cell.", "light": "Missed. All 16 energies were too low, by 0.45 eV on average (17%; DD-r²SCAN's missed by 12% and HISS's by 11%) and by up to 1.3 in ZnO, though changes over 0.2 eV within a host all had the right sign. Ten widths in GaN were within 11% on average, but their order was unreliable.", "cross_sections": "Missed badly. 30 of 44 got a value. The 16 that release under three times their relaxation energy were off by a median factor of 10, and by up to 10⁵. The other 14 were off by a median factor of about 6,000, and by up to 10¹⁰ or more, nearly all too low, as were all 7 at attractive centres.", "barriers": "Missed. The cross-sections' own had a value for only 11, which missed by 0.02 eV on average, or as much as their size. Of the 16 classical barriers on the curves, 8 were under 0.1 eV, and the rest were 0.12 to 2.3 eV. So a high barrier or a small cross-section here doesn't show that the real capture is slow."}, "known_error": "A random sample, of 69 levels of 25 defects, was repeated in HSE06 in a cell about twice as large, at one k-point. In gaps over 2 eV the levels moved by 0.3% of the gap on average, the relaxation energies by 1.5% of their mean and the barriers by 5% of theirs. In narrower gaps those were 1.3%, 7% and 27%, the last mostly in a few cases. Cross-sections typically moved under twofold, but at worst by over 10⁵ (in Ge). By the later, fuller set of those repeats, about one in nine distances between the minima, and one in seven Huang–Rhys factors, moved by 10% or more. Searching 26 crossings in all coordinates changed their barriers by about 20% of their mean, and lowered 5 by over 0.1 eV. In a small cell, VASP's HSE06 repeated 172 sums of the two relaxation energies to 0.3% of their mean in the wider gaps, and to 0.5% in the narrower. In one more it ended in another electronic state, and was 55% higher. A barrier that rests on an extended curve is rough. Searching 61 defects again, with three times the random moves, found a lower state at 7 of their 183 stable charges (4%).", "definitions": "Q is the mass-weighted distance along the straight line from the higher charge's minimum (x = 0) to the lower's (x = 1). A charge's relaxation energy is its energy at the other's structure above its own minimum. Its phonon energy is from the cell's curvature along Q about that minimum, and its Huang–Rhys factor counts the phonons in its relaxation. A barrier on the curves is the least classical energy at which the two states meet, with the carrier at its band's edge. Tunnelling or a crossing off the line can make a real activation energy far lower, and a repulsive centre's field adds to it. Marcus's is (released − λ)²/4λ, for the mean relaxation energy λ, where the two are within twofold. A capture is inverted if it releases more than the final charge's relaxation energy. Light's energies are vertical ones, between the level and that band's edge. They're given where they lie in the gap and both charges keep the carrier on the defect, and don't show that it glows. A width is at half height, for a Gaussian. It takes one vibration along the line for all those in the cell, and so is narrower than they would give wherever soft and stiff ones both take part. A cross-section is for direct capture by many phonons alone, into one final structure, and is the coefficient over √(3kT/m), with the density-of-states mass. It leaves out capture through excited or hydrogen-like states, other vibrations, Auger capture and light, so a real one can be far larger. The carrier is taken to be in its band, though many oxides trap holes by themselves. A host's atom between the sites, with an empty site beside it, has sometimes just swung aside by about 1 Å, with its bonds whole. A small v is a vacancy.", "notes_with_values_in_HSE06_unless_they_name_another_method": ["Some of these results are doubtful; see the notes after them."], "band_gap_eV": {"HSE06": 5.59, "DD-r²SCAN": 6.65, "HISS": 6.62, "r²SCAN": 4.91}, "level_above_valence_band_eV": {"HSE06": 0.07, "DD-r²SCAN": 0.59, "HISS": 0.53, "r²SCAN": -0.36}, "distance_between_the_minima_u½Å": {"HSE06": 1.28, "DD-r²SCAN": 1.31, "HISS": 1.33, "r²SCAN": 1.1}, "longest_move_of_an_atom_Å": {"HSE06": 0.12, "DD-r²SCAN": 0.11, "HISS": 0.12, "r²SCAN": 0.11}, "part_of_each_relaxation_energy_from_ions_beyond_the_cell_eV": 0.2, "states": [{"charge": 2, "net_spin_μB": 2, "structure_in_HSE06": "One Li lies 0.46 Å from a 4-fold site of Al, with 4 N at 1.84 to 2.07 Å. One Y lies 0.41 Å from a 4-fold site of Al, with 5 N at 2.14 to 2.79 Å. Those two atoms are 3.10 Å apart. Of the host's other atoms, these have drawn together: N–N from 3.11 to 1.39 Å. Of the host's other atoms, these have drawn apart: N–Al from 1.89 to 3.22 Å.", "relaxation_is_a_rough_one_from_an_extended_curve_in": "r²SCAN", "relaxation_energy_eV": {"HSE06": 0.66, "DD-r²SCAN": 0.82, "HISS": 0.9, "r²SCAN": 0.46}, "phonon_energy_meV": {"HSE06": 53, "DD-r²SCAN": 56, "HISS": 57, "r²SCAN": 46}, "Huang_Rhys_factor": {"HSE06": 10.0, "DD-r²SCAN": 13.0, "HISS": 14.0, "r²SCAN": 7.6}}, {"charge": 1, "net_spin_μB": 1, "structure_in_HSE06": "One Li lies 0.42 Å from a 4-fold site of Al, with 4 N at 1.87 to 2.07 Å. One Y lies 0.42 Å from a 4-fold site of Al, with 5 N at 2.15 to 2.85 Å. Those two atoms are 3.00 Å apart. Of the host's other atoms, these have drawn together: N–N from 3.11 to 1.38 Å. Of the host's other atoms, these have drawn apart: N–Al from 1.89 to 3.23 Å.", "relaxation_energy_eV": {"HSE06": 0.84, "DD-r²SCAN": 0.91, "HISS": 0.96, "r²SCAN": 0.66}, "phonon_energy_meV": {"HSE06": 58, "DD-r²SCAN": 60, "HISS": 62, "r²SCAN": 58}, "Huang_Rhys_factor": {"HSE06": 13.0, "DD-r²SCAN": 14.0, "HISS": 14.0, "r²SCAN": 9.8}}], "electron_capture": {"reaction": "Li_Al–Y_Al(+2) + e⁻ → Li_Al–Y_Al(+1)", "centre": "attractive", "energy_released_eV": {"HSE06": 5.53, "DD-r²SCAN": 6.05, "HISS": 6.08, "r²SCAN": 5.26}, "barrier_rests_on_an_extended_curve_in": "HSE06, DD-r²SCAN, HISS and r²SCAN", "barrier_on_the_curves_eV": {"HSE06": "over 2.5", "DD-r²SCAN": "over 2.5", "HISS": "over 2.5", "r²SCAN": "over 2.5"}, "Marcus's_barrier_eV": {"HSE06": "over 2.5", "DD-r²SCAN": "over 2.5", "HISS": "over 2.5", "r²SCAN": "over 2.5"}, "emitted_light_eV": {"HSE06": 4.69, "DD-r²SCAN": 5.14, "HISS": 5.12, "r²SCAN": 4.6}, "its_width_at_0_K_eV": {"HSE06": 0.58, "DD-r²SCAN": 0.6, "HISS": 0.61, "r²SCAN": 0.55}, "doubts_on_the_cross_section": "In HSE06 the capture releases over three times its relaxation energy, where one vibration gives far too little, and other routes usually take over. An attractive centre often captures much faster through its hydrogen-like states.", "direct_multiphonon_cross_section_at_300_K_cm²": {"HSE06": "under 1e-24", "DD-r²SCAN": "under 1e-24", "HISS": "under 1e-24", "r²SCAN": "under 1e-24"}, "in_HSE06": {"coupling_eV_per_u½Å": 0.0017, "coupling_taken_at": "Li_Al–Y_Al(+2)", "Sommerfeld_factor_at_300_K": 22.0}}, "hole_capture": {"reaction": "Li_Al–Y_Al(+1) + h⁺ → Li_Al–Y_Al(+2)", "centre": "repulsive", "energy_released_eV": {"HSE06": 0.07, "DD-r²SCAN": 0.59, "HISS": 0.53, "r²SCAN": -0.36}, "barrier_on_the_curves_eV": {"DD-r²SCAN": 0.02, "HISS": 0.04}, "Marcus's_barrier_eV": {"HSE06": 0.16, "DD-r²SCAN": 0.02, "HISS": 0.04, "r²SCAN": 0.38}, "absorbed_light_that_frees_the_carrier_eV": {"HSE06": 0.91, "DD-r²SCAN": 1.5, "HISS": 1.5, "r²SCAN": 0.31}, "direct_multiphonon_cross_section_at_300_K_cm²": {"HSE06": 1.4e-19, "DD-r²SCAN": 3e-17, "HISS": 1.4e-17, "r²SCAN": 2.9e-24}, "its_range_among_the_hybrids_in_decades": 2.3, "in_HSE06": {"coupling_eV_per_u½Å": 0.1, "coupling_taken_at": "Li_Al–Y_Al(+2)", "Sommerfeld_factor_at_300_K": 0.0011, "coefficient_at_300_K_cm³_per_s": 1.3e-12, "cross_section_cm²": {"150 K": 3.8e-21, "450 K": 1.1e-18}, "its_activation_energy_near_300_K_eV": 0.14}}, "agreement_between_methods": {"the_level_lies": {"in the gap's lower half": "HSE06, DD-r²SCAN and HISS", "outside the gap": "r²SCAN"}, "the_lower_barrier_on_the_curves_is": {"the hole's": "HSE06, DD-r²SCAN, HISS and r²SCAN"}, "the_electron's_capture_is": {"inverted": "HSE06, DD-r²SCAN, HISS and r²SCAN"}, "the_hole's_capture_is": {"not inverted": "HSE06, DD-r²SCAN, HISS and r²SCAN"}, "range_of_λ_among_the_hybrids_as_percent_of_its_mean": 21}, "atoms_in_HSE06": {"orbital_that_takes_the_carrier": "By Löwdin's projections at x = 0.5 and one k-point, which can make like atoms differ, it has 61% on N3 (mostly p), 8% on N9 (mostly p), 6% on N10 (mostly p) and 5% on N11 (mostly p), and 6% on the half of the atoms that is furthest from the defect.", "bonds_and_near_distances_that_change_most_Å_from_+2_to_+1": ["N3–Li1 2.028 → 1.879", "Al4–N3 1.905 → 1.832", "N3–Al1 1.917 → 1.846", "N3–Al2 1.899 → 1.832", "N8–Y1 2.787 → 2.846", "Al3–N4 2.081 → 2.041"], "columns": "atom | place at x = 0, in Å from the defect's middle | move to x = 1, in Å | moments at x = 0 and 1, in μB | Bader charges likewise", "nearest_atoms": ["Li1 | -1.52 0.20 0.19 | 0.06 -0.02 0.02 | 0.06 0.03 | 0.86 0.85", "Y1 | 1.52 -0.20 -0.19 | -0.03 0.00 0.05 | 0.03 0.03 | 2.02 2.02", "N1 | -1.21 1.82 -0.62 | 0.00 0.00 -0.02 | 0.02 0.01 | -2.43 -2.44", "N2 | -1.92 -1.36 -0.84 | 0.01 -0.01 -0.03 | 0.40 0.40 | -1.23 -1.23", "N3 | -1.24 -0.10 2.18 | 0.02 0.00 -0.12 | 0.64 0.01 | -1.85 -2.44", "N4 | -0.54 -1.31 -0.81 | 0.01 -0.02 -0.04 | 0.34 0.33 | -1.28 -1.29", "N5 | 1.86 1.86 -0.64 | -0.01 -0.01 0.00 | 0.00 0.00 | -2.32 -2.33", "N6 | 3.49 -1.07 -0.64 | -0.02 0.01 0.01 | 0.01 0.00 | -2.35 -2.35", "N7 | 1.83 -0.12 2.00 | 0.01 0.00 0.02 | 0.01 0.00 | -2.35 -2.35", "N8 | 1.81 -0.12 -2.96 | 0.00 0.00 -0.01 | 0.00 0.00 | -2.46 -2.47", "Al1 | -1.22 1.79 2.52 | 0.00 -0.10 0.00 | 0.02 0.00 | 2.48 2.48", "Al2 | -2.84 -1.05 2.54 | 0.09 0.05 -0.02 | 0.03 0.01 | 2.48 2.48", "Al3 | 0.17 -1.03 -2.74 | 0.00 0.00 0.00 | 0.01 0.02 | 2.46 2.46", "Al4 | 0.35 -1.05 2.61 | -0.07 0.05 -0.02 | 0.03 0.00 | 2.48 2.48", "N9 | -1.24 1.69 4.41 | 0.00 0.02 0.02 | 0.07 0.00 | -2.43 -2.48", "N10 | -2.80 -1.00 4.41 | -0.01 -0.01 0.01 | 0.05 0.00 | -2.44 -2.48", "N11 | 0.31 -1.02 4.46 | 0.01 0.00 0.00 | 0.04 0.00 | -2.46 -2.49"]}, "curves_in_HSE06": {"columns": "x | Q in u½Å | the cell's energy in eV above its own minimum, of Li_Al–Y_Al(+2) | of Li_Al–Y_Al(+1). Brackets mark a point that the curve leaves out, as one charge's electrons are changing their state there or before it, and a dash one that wasn't obtained.", "points": ["-2.18 | -2.80 | 2.590 | –", "-1.59 | -2.04 | 1.393 | –", "-1.03 | -1.33 | 0.598 | (2.431)", "-0.50 | -0.65 | 0.143 | 1.410", "0.00 | 0.00 | 0.000 | 0.639", "0.25 | 0.32 | 0.035 | 0.363", "0.50 | 0.64 | 0.136 | 0.163", "0.75 | 0.96 | 0.295 | 0.041", "1.00 | 1.28 | (0.464) | 0.000", "1.46 | 1.88 | (0.703) | 0.145", "1.94 | 2.48 | – | 0.607", "2.41 | 3.09 | – | 1.408", "2.90 | 3.72 | – | 2.609"]}, "host_crystal": {"primitive_cell_Å": ["3.1071 0.0000 0.0000", "-1.5536 2.6908 0.0000", "0.0000 0.0000 4.9789"], "supercell_matrix": [[-4, 0, 0], [1, -2, 2], [2, 5, 0]], "nearest_image_Å": 12.4, "means_over_directions_in_r²SCAN": {"optical_permittivity": 4.24, "static_permittivity": 8.23, "mean_longitudinal_optical_phonon_meV": 113}, "masses_of_one_band_and_valley_in_HSE06": {"electron": {"density_of_states": 0.3, "harmonic_mean": 0.3}, "hole": {"density_of_states": 1.6, "harmonic_mean": 0.64}}}, "notes_on_the_results": {"notes_with_values_in_HSE06_unless_they_name_another_method": ["The search for starts, in HSE06 or r²SCAN, met a state well under its own lowest Li_Al–Y_Al(+2), at this charge or another, in which the host had rearranged further or another defect had formed. That state wasn't taken as a start.", "In HSE06 the carrier changes its orbital on the defect between the minima. The curves keep to one orbital, so barriers beyond that change are less sure.", "In r²SCAN the level lies outside the gap, so one of the two charges would give up its carrier to a band."]}, "run_times": ["HSE06 relaxation and search for lower electronic states in our DFT code, 3 runs (160 atoms): 19 to 37 s each on one H100.", "HSE06 in our DFT code: both charges' relaxations, the points of both curves, and the searches for lower electronic states (160 atoms): 153 s on one H100.", "HSE06 relaxation of the perfect supercell, and band edges in the primitive cell, in our DFT code (160 atoms): 16 s on one H200.", "HSE06 electron–phonon couplings with the band edges in our DFT code (160 atoms): 102 s on one H100.", "DD-r²SCAN in our DFT code: both charges' relaxations, the points of both curves, and the searches for lower electronic states (160 atoms): 195 s on one H100.", "DD-r²SCAN relaxation of the perfect supercell, and band edges in the primitive cell, in our DFT code (160 atoms): 17 s on one H200.", "HISS in our DFT code: both charges' relaxations, the points of both curves, and the searches for lower electronic states (160 atoms): 220 s on one H100.", "HISS relaxation of the perfect supercell, and band edges in the primitive cell, in our DFT code (160 atoms): 34 s on one H200.", "r²SCAN in our DFT code: both charges' relaxations, the points of both curves, and the searches for lower electronic states (160 atoms): 587 s on 32 vCPUs (AMD EPYC 9755).", "r²SCAN relaxation of the perfect supercell, and band edges in the primitive cell, in our DFT code (160 atoms): 12 s on one H200."]}